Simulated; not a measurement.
{"formula": "PbCdIn2I6", "space_group": "R3", "property": "electric field gradients and quadrupole couplings", "method": {"name": "r²SCAN+rVV10", "program": "dft", "known_error": "In our tests on 74 crystals, 83 quadrupole couplings of various elements lay typically 10% from the measured ones, and within 25% four times in five, though small ones can be far off."}, "notes": ["The gradients are for atoms at rest. Vzz is the tensor's principal value of largest size. A coupling is the size of eQVzz/h, for the isotope's tabulated quadrupole moment Q (Stone, IAEA, INDC(NDS)-0833, 2021). A site's number counts its element's sites in the structure's order.", "Spin–orbit coupling is left out, which can move the gradients at and beside Pb, In and I. In our tests it moved some heavy elements' by next to nothing, and Bi's in Bi₂Se₃ by over half.", "We haven't compared a gradient at Pb with measurement, so the known error doesn't cover it.", "The remaining notes are on the crystal's structure and ground state.", "Without spin–orbit coupling, the gap in r²SCAN+rVV10 of a compound of Pb, Bi or Po can be far wider than the real one, as it is in PbTe and Bi₂Te₃.", "With spin–orbit coupling a gap in r²SCAN+rVV10 is usually too narrow, so it needn't be nearer the real one than the gap without."], "values": {"sites": {"Pb": {"Vzz_1e21_V_per_m2": 2.17, "asymmetry": 0.0}, "Cd": {"Vzz_1e21_V_per_m2": 0.65, "asymmetry": 0.0}, "In1": {"Vzz_1e21_V_per_m2": 1.41, "asymmetry": 0.0, "isotope": "115In", "quadrupole_coupling_size_MHz": 26.4, "highest_NQR_line_MHz": 4.4}, "In2": {"Vzz_1e21_V_per_m2": 0.68, "asymmetry": 0.0, "isotope": "115In", "quadrupole_coupling_size_MHz": 12.6, "highest_NQR_line_MHz": 2.1}, "I1": {"Vzz_1e21_V_per_m2": 27.1, "asymmetry": 0.37, "Vzz_axis": "at 17° to its shortest bond (to Cd)", "isotope": "127I", "quadrupole_coupling_size_MHz": 451, "highest_NQR_line_MHz": 132}, "I2": {"Vzz_1e21_V_per_m2": 30.0, "asymmetry": 0.33, "Vzz_axis": "towards a neighbouring Cd", "isotope": "127I", "quadrupole_coupling_size_MHz": 499, "highest_NQR_line_MHz": 147}}}, "structure": {"cell": {"a": 8.356, "c": 20.712}, "sites": [["Pb", "3a", 0, 0, 0], ["Cd", "3a", 0, 0, 0.5005], ["In", "3a", 0, 0, 0.2066], ["In", "3a", 0, 0, 0.709], ["I", "9b", 0.0234, 0.6156, 0.2555], ["I", "9b", 0.068, 0.3389, 0.0928]], "relaxed_in": "r²SCAN+rVV10", "starting_structure": "a calculated one from the Alexandria database"}, "ground_state": {"method": "r²SCAN+rVV10", "program": "dft", "energy_above_hull_meV_per_atom": 76, "magnetic_order": "none"}, "notes_on_the_results": {"notes": ["By Löwdin's projections, I1's p orbital along the axis of Vzz holds 1.69 electrons, and the two across it 1.83 each on average; I2's p orbital along the axis of Vzz holds 1.70 electrons, and the two across it 1.84 each on average. These counts move charge from anions to cations, so they compare only between sites with like neighbours, and to about 0.03 electron. In our tests an imbalance of under 0.2 electron followed the gradient poorly."]}, "run_times": {"this_property": ["r²SCAN+rVV10 single point with electric field gradients (10 atoms, 98 k-points): 50 s on 4 vCPUs (Intel Xeon).", "r²SCAN+rVV10 single point (10 atoms, 98 k-points): 74 s on 4 vCPUs (Intel Xeon).", "Together these used 8.3 vCPU-minutes."]}}